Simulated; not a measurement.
{"formula": "SrPt2In", "space_group": "R-3m", "property": "Bader charges", "method": {"name": "r²SCAN, with Bader's analysis of the density", "program": "our DFT code", "known_error": "In our tests on over 100 crystals, our DFT code's and VASP's mean charges of an element differed by 0.01 e in the median, and by about 0.3 e at most, in perchlorates, where our DFT code's match a calculation with all the electrons."}, "notes": ["A Bader charge is not an oxidation state: in a salt it's usually smaller, and in an alloy it also counts how the atoms share the space.", "Our own script averages the atoms' charges, and gives any maximum of the density on a bond between two like atoms of a non-metal or metalloid to those atoms.", "Electrons between the atoms, as in an electride, count as an atom's unless the density has a maximum there.", "The values leave out spin–orbit coupling."], "values": {"mean_charges_e": {"Sr": 1.45, "Pt": -1.04, "In": 0.63}, "mean_basin_volumes_Å3": {"Sr": 19.8, "Pt": 27.9, "In": 20.6}}, "structure": {"cell": {"a": 4.622, "c": 15.609}, "sites": [["Sr", "3a", 0, 0, 0], ["Pt", "6c", 0, 0, 0.1977], ["In", "3b", 0, 0, 0.5]], "relaxed_in": "r²SCAN", "starting_structure": "a calculated one from the Alexandria database"}, "ground_state": {"method": "r²SCAN", "program": "our DFT code", "energy_above_hull_meV_per_atom": 78, "magnetic_order": "none"}, "run_times": {"this_property": ["Our DFT code, r²SCAN single point with Bader charges (4 atoms, 2,560 k-points): 23 s on 4 vCPUs (AMD EPYC)."]}}